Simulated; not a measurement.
{"formula": "Bi2CuUS6", "space_group": "R3", "property": "orbital make-up of the electronic states", "method": {"name": "r²SCAN+rVV10, with Löwdin's projections of the states", "program": "our DFT code", "known_error": "In our tests on 61 crystals, our DFT code and VASP agreed within 0.05 eV on a centre and 1 point on a share nine times in ten, but another choice of orbitals often changes a share by 10 to 60% of itself, and typically moves a centre by 0.1 eV, or by 0.3 for an early metal's d and 0.7 for a metal's p."}, "notes": ["Our DFT code projects the states on free atoms' orbitals, made orthogonal by Löwdin's method, and our own script averages over energy, so counts and shares are approximate.", "A shell's centre is the mean energy of the middle 80% of its filled states, over all its element's atoms, and its marks are the means around their 10% and 90% points. Its count includes its share of the bonds, so a formally empty shell has one too.", "Energies are from the valence-band top, and states are counted down to −12 eV, or −17 for Bi 6s, Bi 6p, U 6d and S 3p. A shell may have gaps between its marks, so its centre is a mean and needn't be a level. Weight in a distant band can pull a mark far out, and the centre too.", "In reality the 5f states of U are much changed by spin–orbit coupling and by correlation, which are left out, so their figures are only a rough guide.", "The shares of the highest filled and the lowest empty state are means over any states that are degenerate with them. Those within 0.3 eV can differ, since a flatter band nearby can outweigh that state.", "The rest of the states lies in shells that aren't named, such as most elements' outer s, or in no orbital, as between the atoms. Most metals' empty p shells aren't projected on, so their neighbours' counts and shares take in part of that weight.", "The d shell of U is wide enough to take in part of the neighbours' states, so its weight in the filled states can be too high.", "These states are calculated without spin–orbit coupling, which would split Bi 6p.", "The remaining notes are on the crystal's structure and ground state.", "A partly filled 5f shell has several states in r²SCAN, and a calculation can end in one that is up to 0.1 eV per atom above the lowest, with another gap and another ranking of the magnetic orders.", "The ground state's moments on uranium are the spins alone, without the orbital moments that spin–orbit coupling brings. The real moments on uranium, and their order, may be quite different, or they may vanish.", "r²SCAN puts the filled 5f levels of uranium too high and the empty ones too low, so the real gap may be much wider than r²SCAN's.", "The ground state's two gaps alone don't show whether spin–orbit coupling has inverted the bands.", "With spin–orbit coupling a gap in r²SCAN+rVV10 is usually too narrow, unless the bands are inverted, so it needn't be nearer the real one than the gap without.", "r²SCAN+rVV10 can choose the wrong magnetic order, or give one to a crystal that really has none."], "caution": "The crystal's structure or ground state is in some doubt; see the notes after the results.", "values": {"filled_shells": {"Bi 6s": {"electrons_per_atom": 1.9, "centre_eV": -10.09, "lower_mark_eV": -13.4, "upper_mark_eV": -2.8}, "Bi 6p": {"electrons_per_atom": 2.1, "centre_eV": null, "lower_mark_eV": null, "upper_mark_eV": -1.9}, "Cu 3d": {"electrons_per_atom": 9.7, "centre_eV": -1.27, "lower_mark_eV": -3.1, "upper_mark_eV": -0.2}, "U 6d": {"electrons_per_atom": 2.6, "centre_eV": null, "lower_mark_eV": null, "upper_mark_eV": -1.1}, "U 5f": {"electrons_per_atom": 2.8, "centre_eV": -0.82, "lower_mark_eV": -2.7, "upper_mark_eV": -0.1}, "S 3p": {"electrons_per_atom": 4.6, "centre_eV": -2.45, "lower_mark_eV": -4.4, "upper_mark_eV": -0.7}}, "shares_within_0.3_eV_of_the_valence_band_top_percent": {"Cu 3d": 33, "S 3p": 31, "U 5f": 29, "U 6d": 2, "Bi 6p": 2, "Bi 6s": 2, "the rest": 3}, "shares_within_0.3_eV_of_the_conduction_band_bottom_percent": {"U 5f": 67, "S 3p": 19, "Bi 6p": 7, "Cu 3d": 1, "U 6d": 1, "the rest": 5}, "shares_of_the_highest_filled_state_percent": {"S 3p": 46, "Cu 3d": 36, "U 5f": 11, "Bi 6s": 3, "U 6d": 1, "Bi 6p": 1, "the rest": 3}, "shares_of_the_lowest_empty_state_percent": {"U 5f": 67, "S 3p": 18, "Bi 6p": 6, "U 6d": 1, "Cu 3d": 1, "the rest": 7}, "other_spins_edge_below_the_valence_band_top_eV": 0.03, "other_spins_edge_above_the_conduction_band_bottom_eV": 0.43, "top_and_bottom_have_opposite_spins": true}, "structure": {"cell": {"a": 6.829, "c": 18.456}, "sites": [["Bi", "3a", 0, 0, 0], ["Bi", "3a", 0, 0, 0.4854], ["Cu", "3a", 0, 0, 0.2335], ["U", "3a", 0, 0, 0.8045], ["S", "9b", 0.0122, 0.3774, 0.5601], ["S", "9b", 0.039, 0.707, 0.3932]], "relaxed_in": "r²SCAN+rVV10", "starting_structure": "a calculated one from the Alexandria database"}, "ground_state": {"method": "r²SCAN+rVV10", "program": "our DFT code", "energy_above_hull_meV_per_atom": 83, "magnetic_order": "ferromagnetic", "kind_of_order_is_decided_in_this_method": false}, "notes_on_the_results": {"notes": ["Part of Bi 6p lies far down, among the s bands, which pull its lower mark down to −11.6 eV, and can pull its centre too, which comes out at −4.46 eV, so neither is given as a value.", "Part of U 6d lies far down, among the s bands, which pull its lower mark down to −12.7 eV, and can pull its centre too, which comes out at −4.89 eV, so neither is given as a value.", "The remaining notes are on the crystal's structure and ground state.", "The magnetic order is undecided, since the lowest states are too close to rank with confidence.", "The gap depends on the order: in r²SCAN+rVV10 and on the same k-points, another state, with opposed spins and no net moment, has a gap that is 0.09 eV wider."]}, "run_times": {"this_property": ["Our DFT code, r²SCAN+rVV10 single point with density of states (10 atoms, 5×5×5 k-mesh, 10×10×10 k-mesh for the density of states, spin-polarised): 3.6 min on 16 vCPUs (Intel Xeon)."]}}